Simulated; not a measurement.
{"formula": "Mo5Ge3", "space_group": "P6_3/mcm", "property": "relaxed structure and ground state", "method": {"name": "r²SCANh", "program": "dft", "in_general": "The crystal is relaxed with density functional theory in a plane-wave PAW code, using r²SCANh, a hybrid of r²SCAN with a tenth of exact exchange, with spin. DFT starts from a learned potential's guess (PET-MAD or PET-OMat) where that lies near the starting structure, and from the starting structure too where the guess goes far. A few collinear magnetic orders are tried wherever a moment survives, and the relaxation keeps the starting symmetry unless such an order lowers it. All this is at 0 K, for perfectly ordered crystals, without zero-point energy, spin–orbit coupling, a Hubbard U or long-range dispersion forces. Here r²SCAN relaxes each crystal first and searches its magnetic orders. r²SCANh then relaxes it again on a coarser k-mesh, and its energy is corrected to the usual mesh by the change that r²SCAN shows between the two. That leaves an error of about 2 meV per atom in an insulator, and up to 20 in a metal. Where both functionals give a crystal no moments and a gap of over 0.15 eV, and r²SCAN shows that the coarser mesh displaces its structure, that is corrected in the same way.", "caveats": ["In a magnetic alloy or element, r²SCANh has several states of the d orbitals, and one of lower symmetry may lie below this one. In our tests in HSE06 one did in four of eight such metals, by 0.04 to 0.21 eV per atom. Opposed spins can themselves lower the symmetry and reach such a state, so the difference between the two orders may be off by as much."]}, "notes": ["In a magnetic alloy or element, r²SCANh has several states of the d orbitals, and one of lower symmetry may lie below this one. In our tests in HSE06 one did in four of eight such metals, by 0.04 to 0.21 eV per atom. Opposed spins can themselves lower the symmetry and reach such a state, so the difference between the two orders may be off by as much.", "r²SCANh began from r²SCAN's result, and ran on a coarser k-mesh. Its energy is corrected to the usual mesh by the change that r²SCAN shows between the two, which in a metal leaves it uncertain by 5 to 20 meV per atom."], "caution": "Some of these results are doubtful; see the notes after them.", "values": {"volume_Å3_per_atom": 15.11, "density_g_per_cm3": 9.58, "formation_energy_eV_per_atom": 0.004, "band_gap_eV": 0.0, "magnetic_order": "antiferromagnetic", "net_spin_moment_μB_per_formula_unit": 0.0, "largest_atomic_spin_moment_μB": 0.48}, "structure": {"cell": {"a": 7.407, "c": 5.088}, "sites": [["Mo", "4d", "1/3", "2/3", 0], ["Mo", "6g", 0.2297, 0, 0.25], ["Ge", "6g", 0.6054, 0, 0.25]], "relaxed_in": "r²SCANh", "starting_structure": "a calculated one from the Materials Project", "before_relaxation": {"space_group": "P6_3/mcm", "cell": {"a": 7.478, "c": 5.129}, "sites": [["Mo", "4d", "1/3", "2/3", 0], ["Mo", "6g", 0.2328, 0, 0.25], ["Ge", "6g", 0.6074, 0, 0.25]]}}, "notes_on_the_results": {"notes": ["Relaxed Mo₅Ge₃: space group P6_3/mcm, 16 atoms in the primitive cell, 15.11 Å³ per atom, 9.58 g/cm³", "Neighbours: Mo1 has 8 Mo (2 at 2.54 and 6 at 3.19 Å) and 6 Ge at 2.61 Å. Mo2 has 5 Ge (2 at 2.54, 1 at 2.78 and 2 at 2.82 Å) and 10 Mo (2 at 2.95, 4 at 3.06 and 4 at 3.19 Å). Ge has 9 Mo at 2.54 to 2.82 Å and 2 Ge at 2.99 Å.", "Formation energy: 0.004 eV per atom, from bcc Mo (space group Im-3m) and Ge (space group Fd-3m).", "Magnetism: undecided, since r²SCANh can't rank its best parallel and opposed orders. The results here are for the one that is antiferromagnetic, with no net moment. Spins are parallel out to 4.25 Å, and opposed in 2/3 of the Mo2–Mo2 pairs at 4.74 Å and in 4/9 at 5.08 Å. The spins form (100) layers 1.5 to 3.5 Å apart, three up and three down. The moments within atomic spheres, whose radii are about 0.4 of each atom's shortest bond and so grow with it, are Mo1 ±0.03; Mo2 ±0.48 and ±0.41 μB. r²SCAN searched the magnetic orders from 11 collinear starts, and its best with opposed spins was then relaxed in r²SCANh, as were parallel spins. In r²SCANh it lies 2.2 meV per magnetic atom below them, give or take 53 on these k-meshes, which is too little to rank them. The order that can't be ranked against this one has a net moment. In r²SCAN itself, the best order with opposed spins lies 0.2 meV per magnetic atom below parallel spins.", "This order shifts atoms by up to 0.02 Å, which is averaged out in the structure above.", "r²SCAN had relaxed the crystal to 15.22 Å³ per atom.", "Band gap (r²SCANh): none, so it is a metal."]}, "run_times": {"this_calculation": ["The learned potential PET-MAD, first guess at the structure, which DFT may not use (16 atoms): 16 s on 4 vCPUs (Intel Xeon).", "r²SCAN single point, 13 runs: from 7 s (16 atoms, 80 k-points) to 1.8 min (16 atoms, 175 k-points, spin-polarised, light settings) on 4 vCPUs, summing to 5.5 min.", "r²SCAN single point, 15 runs (spin-polarised): from 11 s (16 atoms, 175 k-points, light settings) to 2.2 min (32 atoms, 180 k-points) on 16 vCPUs, summing to 10 min.", "r²SCAN relaxation, 2 runs (16 atoms, spin-polarised, 4 steps): 19 s (200 k-points) and 33 s (480 k-points) on 16 vCPUs (Intel Xeon).", "r²SCANh single point, 2 runs (spin-polarised): 2.3 min (16 atoms, 80 k-points) and 7.1 min (32 atoms, 18 k-points) on 32 vCPUs.", "r²SCANh single point (16 atoms, 80 k-points): 77 s on 16 vCPUs (Intel Xeon).", "r²SCANh relaxation, 2 runs (spin-polarised): 7.9 min (16 atoms, 80 k-points, 4 steps) and 44 min (32 atoms, 18 k-points, 6 steps) on 32 vCPUs (Intel Xeon).", "r²SCANh relaxation (16 atoms, 80 k-points, 5 steps): 5.3 min on 16 vCPUs (Intel Xeon).", "Together these used 38 vCPU-hours."]}}